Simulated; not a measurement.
{"material": "amorphous Hf₅₅La₃₉Ti₆ oxide", "family": "amorphous high-κ oxides", "design": {"base": "Hf", "second": "La", "second_percent": 39, "third": "Ti", "third_percent": 6, "fourth": null, "fourth_percent": 0, "nitrogen": 0}, "nominal_atomic_percent": {"Hf": 19.61, "La": 13.9, "O": 64.35, "Ti": 2.14}, "method": "One cell of this glass, which learned potentials quenched from the melt and DFT then relaxed. One cell's values scatter about the glass's. Springs kept the hot anions from pairing. So fast a quench leaves more disorder than a real glass has, and the composition may really crystallise or unmix. VASP then calculated the cells in r²SCAN+rVV10 at one k-point, without spin. A cell counts as relaxed if no force is over 0.15 eV/Å. A learned potential proposes how the ions follow a strain or a field, and directions in which it slides are pinned. That can leave one cell's modulus a fifth too high. The moduli are Voigt's averages, an upper bound. Neighbours are counted within 1.32 times the cation's usual distance to its three nearest anions, and their means are over the cations. The mean bond length averages each kind of bond's median. The formation energy is from the elements' crystals and molecules, whose runs had their own cutoff and k-meshes, with no correction. The electrons' responses are plain r²SCAN's. The spectrum is of independent electrons on a finer mesh, with the empty bands raised by HSE06's shift. Tauc's line is fitted where α is 30,000 to 200,000 per cm, and no gap is given where it ends well below the cells' lowest transitions. The index is at 633 nm, from ε∞ in a finite field, with that spectrum's dispersion.", "check_against_measurements": {"summary": "Against measurements on dense films and bulk glasses of oxides and oxynitrides, this method's mean error, and its root-mean-square error in a change, were: density 1% low and 5% (45 cases); Young's modulus 18% low and 21% (29 cases); index 1% high and 3% (34 cases); dielectric constant κ 3% low and 37% (76 cases); Tauc gap 13% low and 23% (31 cases, and 1 with no value). Over amorphous materials of all sorts, they were 1% high and 2% for 50 bond lengths, and 1% high and 13% for 53 coordination numbers. No formation energy or thermal conductivity was compared.", "properties": {"density": {"bar": "met", "least_change_taken_as_resolved": "12%"}, "Young's modulus": {"bar": "missed, with an error in a change of 21% (23% among films), against a bar of 11% and 64% for predicting no change", "least_change_taken_as_resolved": "26%"}, "refractive index": {"bar": "missed, with an error in a change of 4.1% among films, against a bar of 3.5% and 19% for predicting no change", "least_change_taken_as_resolved": "7%"}, "dielectric constant κ": {"bar": "missed, with an error in a change of 37% (45% among films), against a bar of 15% and 90% for predicting no change", "least_change_taken_as_resolved": "57%"}, "Tauc gap": {"bar": "missed, with an error in a change of 23%, against a bar of 9% and 39% for predicting no change", "least_change_taken_as_resolved": "26%"}, "mean bond length": {"bar": "missed, with an error in a change of 2.7% among films, against a bar of 2% and 22% for predicting no change", "least_change_taken_as_resolved": "4%"}, "mean coordination number": {"bar": "missed, with an error in a change of 13% (15% among films), against a bar of 10% and 69% for predicting no change", "least_change_taken_as_resolved": "17%"}}}, "known_limit": "In the comparison with measurements, five of nine films with much La or Zr had a calculated κ of 1.6 to 1.8 times the measured one, though two of LaLuO₃ had a third too little. So a rise in κ that comes from adding either may not be real.", "atoms_in_the_cell": {"Hf": 20, "La": 14, "O": 65, "Ti": 2}, "density_g_per_cm3": 7.721, "youngs_modulus_gpa": 116.575, "mean_coordination": 6.417, "mean_bond_length_angstrom": 2.261, "formation_energy_ev_per_atom": -3.743, "static_dielectric_constant": 21.618, "refractive_index": 2.068, "tauc_gap_ev": 5.175, "bulk_modulus_gpa": 111.318, "shear_modulus_gpa": 43.975, "electronic_dielectric_constant": 4.152, "hse06_gap_between_levels_at_gamma_ev": 5.162, "failures": [], "structure_from_the_learned_potential": {"cubic_cell_side_angstrom": 11.307, "positions_angstrom": {"Hf": [[7.287, 6.996, 1.406], [10.443, 7.45, 8.138], [0.955, 1.075, 10.819], [10.924, 9.836, 5.841], [8.252, 5.681, 9.777], [3.126, 4.513, 10.058], [6.336, 0.454, 6.939], [5.917, 3.495, 7.643], [10.005, 7.599, 4.058], [3.881, 3.877, 4.945], [11.091, 6.083, 0.426], [1.262, 0.156, 2.679], [0.86, 4.648, 3.728], [3.993, 5.986, 2.377], [6.093, 3.991, 0.055], [4.994, 1.071, 4.195], [2.599, 5.792, 7.25], [3.844, 10.252, 1.58], [6.767, 4.078, 3.83], [1.415, 8.352, 2.453]], "La": [[3.369, 9.294, 5.535], [0.072, 4.094, 9.018], [7.056, 9.433, 3.789], [4.357, 8.061, 10.216], [3.345, 2.544, 1.515], [5.973, 6.781, 6.564], [1.171, 1.705, 6.209], [9.448, 4.338, 5.944], [9.905, 9.164, 0.07], [9.631, 3.012, 1.087], [9.402, 0.919, 8.431], [6.995, 0.032, 0.534], [9.241, 0.967, 4.144], [4.127, 0.712, 9.638]], "O": [[3.49, 6.244, 9.109], [9.415, 9.688, 4.292], [2.628, 0.164, 0.522], [2.405, 2.59, 10.64], [10.163, 0.32, 6.383], [7.827, 3.664, 10.561], [8.532, 3.18, 3.846], [1.437, 5.277, 10.907], [5.302, 7.395, 1.879], [5.224, 2.786, 3.09], [1.645, 0.86, 8.736], [5.597, 8.474, 5.085], [2.29, 3.999, 8.3], [2.894, 8.49, 0.995], [4.995, 5.396, 3.988], [4.915, 1.728, 7.788], [0.771, 6.359, 7.7], [9.925, 7.9, 6.138], [5.017, 3.773, 9.579], [4.727, 11.148, 5.833], [7.603, 9.044, 1.238], [1.51, 10.5, 6.603], [4.516, 4.751, 6.761], [7.01, 5.1, 8.214], [11.091, 7.507, 10.194], [7.534, 2.084, 7.436], [6.117, 10.988, 8.854], [0.582, 1.647, 1.511], [11.204, 4.619, 1.932], [6.984, 0.485, 4.819], [9.624, 5.521, 8.181], [0.357, 10.01, 1.713], [7.405, 5.213, 5.351], [6.925, 4.796, 1.882], [2.096, 4.722, 5.541], [5.481, 2.024, 0.306], [5.52, 10.912, 2.647], [8.72, 0.946, 1.79], [5.774, 2.923, 5.465], [10.916, 7.458, 2.03], [8.425, 10.471, 10.024], [10.004, 4.763, 10.739], [10.6, 2.764, 7.359], [7.825, 10.246, 7.164], [8.958, 6.784, 0.299], [3.265, 2.016, 5.123], [4.132, 4.818, 0.688], [0.03, 3.055, 4.535], [2.187, 6.563, 2.992], [4.984, 10.176, 11.247], [2.8, 4.114, 3.109], [0.221, 10.625, 10.166], [0.567, 8.571, 4.387], [0.336, 0.188, 4.363], [10.706, 5.783, 4.548], [6.509, 6.111, 10.876], [3.272, 0.721, 2.916], [8.183, 7.242, 3.254], [2.645, 9.74, 3.269], [11.015, 9.409, 7.918], [8.549, 7.827, 9.021], [5.952, 8.313, 8.519], [3.591, 7.331, 6.529], [2.914, 9.702, 9.034], [10.596, 2.064, 10.326]], "Ti": [[1.317, 10.33, 8.559], [7.391, 9.443, 8.713]]}}, "structure_relaxed_by_dft": {"cubic_cell_side_angstrom": 11.267, "positions_angstrom": {"Hf": [[7.26, 6.976, 1.407], [10.399, 7.424, 8.113], [0.947, 1.071, 10.811], [10.887, 9.801, 5.833], [8.221, 5.683, 9.737], [3.119, 4.478, 9.994], [6.346, 0.457, 6.899], [5.896, 3.49, 7.589], [9.966, 7.568, 4.046], [3.868, 3.867, 4.885], [11.056, 6.072, 0.433], [1.295, 0.167, 2.703], [0.832, 4.615, 3.722], [3.917, 5.987, 2.339], [6.069, 3.979, 0.034], [5.003, 1.071, 4.157], [2.565, 5.748, 7.198], [3.854, 10.195, 1.577], [6.743, 4.093, 3.8], [1.394, 8.331, 2.476]], "La": [[3.35, 9.278, 5.542], [0.064, 4.072, 9.012], [7.054, 9.409, 3.789], [4.351, 7.965, 10.241], [3.337, 2.534, 1.497], [5.913, 6.766, 6.548], [1.19, 1.717, 6.221], [9.394, 4.314, 5.951], [9.88, 9.146, 0.111], [9.537, 3.041, 1.115], [9.377, 0.92, 8.441], [6.978, 0.035, 0.512], [9.255, 0.993, 4.135], [4.115, 0.708, 9.6]], "O": [[3.477, 6.208, 9.043], [9.402, 9.652, 4.262], [2.621, 0.137, 0.526], [2.385, 2.573, 10.592], [10.106, 0.31, 6.379], [7.8, 3.63, 10.505], [8.503, 3.19, 3.789], [1.443, 5.267, 10.875], [5.262, 7.369, 1.805], [5.194, 2.808, 3.075], [1.65, 0.853, 8.737], [5.565, 8.464, 5.074], [2.27, 3.95, 8.245], [2.884, 8.404, 1.027], [4.962, 5.404, 3.924], [4.911, 1.72, 7.739], [0.744, 6.31, 7.662], [9.875, 7.874, 6.12], [5.0, 3.741, 9.527], [4.725, 11.131, 5.803], [7.587, 9.019, 1.256], [1.519, 10.478, 6.602], [4.484, 4.727, 6.712], [6.968, 5.097, 8.187], [11.053, 7.485, 10.15], [7.534, 2.097, 7.378], [6.16, 11.0, 8.848], [0.633, 1.67, 1.545], [11.123, 4.624, 1.934], [6.993, 0.505, 4.794], [9.581, 5.484, 8.15], [0.37, 9.999, 1.722], [7.35, 5.189, 5.355], [6.961, 4.764, 1.842], [2.067, 4.664, 5.501], [5.451, 2.009, 0.305], [5.54, 10.874, 2.613], [8.715, 0.929, 1.78], [5.755, 2.922, 5.421], [10.845, 7.466, 2.03], [8.424, 10.431, 9.989], [9.956, 4.774, 10.709], [10.57, 2.754, 7.344], [7.774, 10.161, 7.105], [8.922, 6.776, 0.303], [3.239, 2.006, 5.056], [4.118, 4.813, 0.659], [11.266, 3.004, 4.51], [2.115, 6.525, 3.014], [4.976, 10.113, 11.197], [2.774, 4.122, 3.054], [0.21, 10.594, 10.133], [0.581, 8.534, 4.399], [0.373, 0.173, 4.389], [10.655, 5.752, 4.547], [6.467, 6.095, 10.829], [3.314, 0.704, 2.889], [8.13, 7.196, 3.269], [2.654, 9.708, 3.267], [10.998, 9.361, 7.895], [8.501, 7.776, 8.984], [5.906, 8.305, 8.518], [3.541, 7.288, 6.459], [2.931, 9.662, 9.014], [10.542, 2.056, 10.316]], "Ti": [[1.33, 10.284, 8.551], [7.354, 9.413, 8.685]]}}, "run_times": ["melt and quench on the learned potential PET-MAD-S 1.6 (with VASP's single points, to correct its pressure), 6 runs (98 to 101 atoms): 5,524 to 7,568 s each on 4 vCPUs (AMD EPYC).", "r²SCAN+rVV10 relaxation in VASP, 6 runs (98 to 101 atoms): 550 to 1,043 s each on 16 vCPUs (AMD EPYC, Intel Xeon).", "r²SCAN response to a field in VASP, 4 runs (98 to 101 atoms): 1,233 to 2,279 s each on 16 vCPUs (AMD EPYC, Intel Xeon).", "r²SCAN+rVV10 force constants in VASP, 4 runs (98 to 101 atoms): 999 to 1,379 s each on 16 vCPUs (AMD EPYC, Intel Xeon).", "r²SCAN+rVV10 elastic constants in VASP, 6 runs (98 to 101 atoms): 1,649 to 2,987 s each on 16 vCPUs (AMD EPYC, Intel Xeon).", "HSE06 levels in VASP, 4 runs (98 to 101 atoms): 415 to 613 s each on 16 vCPUs (AMD EPYC, Intel Xeon).", "r²SCAN optical spectrum in VASP, 4 runs (98 to 101 atoms): 654 to 1,515 s each on 16 vCPUs (AMD EPYC, Intel Xeon)."]}